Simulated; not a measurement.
{"subject": "Diffusion of one Au adatom at a B step (with a triangular microfacet) of Ag(111)", "series": ["Adatoms at a B step (with a triangular microfacet) of Ag(111), in which the adatom changes", "Au adatoms at a B step (with a triangular microfacet) of metals' close-packed faces, in which the substrate's metal changes"], "substrate": "The cell has Ag₉₆ and one adatom, in 11.53 × 13.52 Å at 90°, and is 25.5 Å high. It was cut from the fcc crystal (a = 4.077 Å in r²SCAN+rVV10), with close-packed rows along x, and its lowest 48 atoms are held. The slab is the vicinal (3 3 2) face, whose straight steps have no kinks and lie only five or six rows apart. The clean slab was relaxed in each semilocal method, also from one random shake, which found nothing lower by over 0.02 eV. No other reconstruction was tried, whatever the real face does.", "method": {"r²SCAN+rVV10": "Plane-wave PAW in the DFT code, with a cutoff of 450 eV (the middle of a smooth one), 3 × 3 k-points centred on Γ, Gaussian smearing of 0.15 eV extrapolated to zero, and a dipole correction. Sites and saddles were run without spin, unless a test of each found a lower magnetic state. Each site and saddle is converged to 0.03 eV/Å on DFT's own forces, and each saddle's DFT curvature along its path is negative or nearly zero, unless a doubt says otherwise. Forces had an SCF tolerance of 1e-6 eV an atom, which is looser than the default. Each energy had the default, and the program's search for lower electronic states.", "PBEsol": "Converged in the same way at its own lattice constant (-0.6%), with a cutoff of 420 eV. Its points began at r²SCAN+rVV10's, and it had no search of its own for other sites or paths.", "RPBE": "Converged in the same way at its own lattice constant (+3.3%), with a cutoff of 420 eV. Its points began at r²SCAN+rVV10's, and it had no search of its own for other sites or paths.", "search": "The learned potential PET-MAD-S v1.6.0, corrected to this case's 28 r²SCAN+rVV10 points, proposed the structures. From 18 unlike places it found 8 sites and traced 9 paths between sites, and 3 exchanges with one surface atom, of which DFT followed the lowest if it came within about 0.6 eV of the hops. Every energy here is DFT's, but which sites a saddle joins, and the stability of each point in other directions, rest on that corrected potential.", "left_out": "The energies have no zero-point or thermal part, and no spin–orbit coupling. The cell is neutral, and the surface has no defects but those named."}, "known_errors": ["Against 5 measured barriers along steps, r²SCAN+rVV10's median error is 35% (0.27 eV), and against 10 measured Ehrlich–Schwoebel barriers it is 0.15 eV (120% of their mean size), with 0.68 eV the worst. PBEsol's are 39% and 136%, and RPBE's 30% and 98%. Always guessing the median measured value would err by 18% and 0.05 eV (44%), so both miss our marks. It was noticed afterwards that one measured descent probably counts from a trap at the step's brink. Counted so, r²SCAN+rVV10's median error falls to 0.10 eV (85%), which still misses. Real steps have kinks, at which descent can be easier. On flat faces, mostly of metals, r²SCAN+rVV10's barriers have a median error of 26% against 87 measurements, which misses our mark of 20%.", "Against 26 measured adsorption energies of metal atoms, nearly all on metals, r²SCAN+rVV10's median error is 26% (0.53 eV; always guessing the measured median gives 15%), and it binds too strongly in 21. That misses our mark of 10%.", "A harder search from other starts, begun on another potential, was made for 7 random cases of this sort (1 slower one had not ended, and may do worse). It changed none of 27 barriers by over 0.03 eV, and 1 more had a value in only one of the searches. Rearranged structures are only met by chance, and it met one over 0.1 eV below the usual search's lowest in none of those cases.", "In 4 random cases at steps, one more layer with a finer k-mesh and more vacuum changed barriers by a mean of 0.02 eV (4% of their mean size) and at most 0.05 eV, and adsorption energies by a mean of 0.01 eV (1% or less of their mean size) and at most 0.01 eV. It changed one case's Ehrlich–Schwoebel barriers by more, from +0.09 to -0.06 eV by a hop, and from -0.07 to -0.16 by exchange. Wider terraces weren't tried. "], "meanings": "An adsorption energy is from the clean slab and the free atom, and is negative where the atom binds. The terrace's hop runs along the step, between the first and second rows behind the edge's own. A barrier for descending counts from the lowest site at the brink, or from the terrace's if the brink has none. An Ehrlich–Schwoebel barrier is the descent's saddle less that of the terrace's hop. In an exchange the adatom takes the place of an atom of the edge, and pushes it out to the step's foot. Exchange on the terrace and along the foot isn't covered, though on some (100) faces it is the terrace's easier move.", "energies_eV": {"barrier for hopping on the terrace": {"r²SCAN+rVV10": 0.071, "PBEsol": 0.085, "RPBE": 0.078}, "barrier for hopping along the step's foot": {"r²SCAN+rVV10": 0.422, "PBEsol": 0.444, "RPBE": 0.315}, "barrier for descending by a hop": {"r²SCAN+rVV10": 0.396, "PBEsol": 0.397, "RPBE": 0.263}, "Ehrlich–Schwoebel barrier, by a hop": {"r²SCAN+rVV10": 0.29, "PBEsol": 0.251, "RPBE": 0.099}, "barrier for descending by exchange": {"r²SCAN+rVV10": 0.126, "PBEsol": 0.188, "RPBE": 0.182}, "Ehrlich–Schwoebel barrier, by exchange": {"r²SCAN+rVV10": 0.02, "PBEsol": 0.042, "RPBE": 0.019}, "energy at the step's foot, from the terrace": {"r²SCAN+rVV10": -0.632, "PBEsol": -0.625, "RPBE": -0.353}, "adsorption energy at the step's foot": {"r²SCAN+rVV10": -3.768, "PBEsol": -3.617, "RPBE": -2.519}}, "agreement_between_methods": ["The barrier for hopping along the step's foot spans 0.129 eV among these 3 methods, or 33% of their mean size.", "The adsorption energy at the step's foot spans 1.249 eV among these 3 methods, or 38% of their mean size.", "Of descent by a hop and descent by exchange, descent by exchange is lower in r²SCAN+rVV10, PBEsol and RPBE.", "They agree on the sign of each energy that more than one of them gives."], "rates_per_second": {"about": "At 25, 100, 250 and 400 °C, for crossing one copy of that saddle from the site that its barrier counts from, by transition-state theory with no tunnelling or recrossing. Every method takes r²SCAN+rVV10's prefactors, which treat the adatom alone, on a held slab, as a quantum harmonic oscillator. The prefactors haven't been checked against measurements, and an error of 0.1 eV in a barrier changes a rate 49-fold at 25 °C and 5.6-fold at 400 °C.", "hopping on the terrace": {"prefactor": "1.2e12, 1.2e12, 1.2e12, 1.2e12 (from vibrations of 1.6, 1.6 and 3.2 THz at the site, and 2.1 and 3.2 THz across the saddle)", "note": "The barrier is under 3 kT from 25 °C in r²SCAN+rVV10, and from 100 °C in PBEsol and RPBE. The motion is then no longer by separate hops, and the rate is only a scale.", "r²SCAN+rVV10": "7.4e10, 1.3e11, 2.4e11, 3.4e11", "PBEsol": "4.3e10, 8.3e10, 1.8e11, 2.7e11", "RPBE": "5.6e10, 1.0e11, 2.1e11, 3.0e11", "fastest_over_slowest": "1.7, 1.5, 1.4, 1.3"}, "hopping along the step's foot": {"prefactor": "1.4e12, 1.4e12, 1.4e12, 1.4e12 (from vibrations of 1.7, 2.4 and 2.8 THz at the site, and 2.5 and 3.2 THz across the saddle)", "r²SCAN+rVV10": "1.0e5, 2.8e6, 1.2e8, 9.6e8", "PBEsol": "4.3e4, 1.4e6, 7.3e7, 6.6e8", "RPBE": "6.6e6, 7.7e7, 1.3e9, 6.1e9", "fastest_over_slowest": "1.5e2, 55, 17, 9.2"}, "descending by a hop": {"prefactor": "1.3e12, 1.3e12, 1.3e12, 1.3e12 (from vibrations of 1.6, 1.6 and 3.2 THz at the site, and 2.0 and 3.2 THz across the saddle)", "r²SCAN+rVV10": "2.6e5, 5.7e6, 2.0e8, 1.4e9", "PBEsol": "2.5e5, 5.6e6, 1.9e8, 1.4e9", "RPBE": "4.6e7, 3.6e8, 3.7e9, 1.4e10", "fastest_over_slowest": "1.8e2, 65, 20, 10"}, "descending by exchange": {"prefactor": "1.2e12, 1.2e12, 1.2e12, 1.2e12 (assumed to be that for hopping on the terrace, so these rates may be tenfold off or more)", "note": "The barrier is under 3 kT from 250 °C in r²SCAN+rVV10. The motion is then no longer by separate hops, and the rate is only a scale.", "r²SCAN+rVV10": "8.6e9, 2.3e10, 7.1e10, 1.3e11", "PBEsol": "7.7e8, 3.4e9, 1.8e10, 4.6e10", "RPBE": "9.8e8, 4.1e9, 2.1e10, 5.1e10", "fastest_over_slowest": "11, 6.9, 4, 2.9"}}, "sites_and_saddles_in_r²SCAN+rVV10": {"terrace site": {"nearest_neighbours_A": "3 Ag at 2.69", "distance_beyond_the_edge's_row_A": -3.24, "height_over_the_edge's_row_A": 2.15, "most_displaced_atom_of_the_slab": "Ag, by 0.07 Å", "adatom's_Bader_charge_e": -0.32, "adatom's_Hirshfeld_moment_muB": 0.0, "change_in_the_work_function_eV": 0.06, "atoms_around_the_adatom_A": "Au 0.00 0.00 0.00; Ag 1.50 1.18 -1.90; Ag -1.50 1.18 -1.90; Ag 0.00 -1.34 -2.34; Ag 0.00 3.58 -1.54; Ag 2.89 -1.29 -2.32; Ag -2.89 -1.29 -2.32"}, "saddle on the terrace": {"energy_over_the_terrace_site_eV": 0.071, "nearest_neighbours_A": "2 Ag at 2.64, 1 Ag at 3.06, 1 Ag at 3.09", "distance_beyond_the_edge's_row_A": -3.67, "height_over_the_edge's_row_A": 2.11, "most_displaced_atom_of_the_slab": "Ag, by 0.18 Å", "adatom's_Bader_charge_e": -0.32, "adatom's_Hirshfeld_moment_muB": 0.0, "change_in_the_work_function_eV": 0.06, "adatom's_rough_share_of_the_motion_along_the_path": 0.94, "atoms_around_the_adatom_A": "Au 0.00 0.00 0.00; Ag 0.82 -0.96 -2.32; Ag -0.77 1.70 -1.86; Ag -2.06 -0.85 -2.09; Ag 2.11 1.51 -1.67; Ag -0.68 -3.34 -2.64; Ag -3.61 1.59 -1.78; Ag 0.74 4.03 -1.44"}, "site at the brink": {"energy_over_the_terrace_site_eV": -0.035, "nearest_neighbours_A": "3 Ag at 2.69", "distance_beyond_the_edge's_row_A": -0.74, "height_over_the_edge's_row_A": 2.1, "most_displaced_atom_of_the_slab": "Ag, by 0.07 Å", "adatom's_Bader_charge_e": -0.33, "adatom's_Hirshfeld_moment_muB": 0.0, "change_in_the_work_function_eV": 0.1, "atoms_around_the_adatom_A": "Au 0.00 0.00 0.00; Ag 0.00 -1.37 -2.31; Ag 1.49 1.15 -1.93; Ag -1.49 1.15 -1.93; Ag 2.88 -1.33 -2.28; Ag -2.88 -1.33 -2.28"}, "saddle of the descent by a hop": {"energy_over_the_terrace_site_eV": 0.361, "nearest_neighbours_A": "2 Ag at 2.63", "distance_beyond_the_edge's_row_A": 1.16, "height_over_the_edge's_row_A": 1.84, "most_displaced_atom_of_the_slab": "Ag, by 0.06 Å", "adatom's_Bader_charge_e": -0.33, "adatom's_Hirshfeld_moment_muB": 0.0, "change_in_the_work_function_eV": 0.22, "adatom's_rough_share_of_the_motion_along_the_path": 0.99, "atoms_around_the_adatom_A": "Au 0.00 0.00 0.00; Ag 1.50 -0.81 -2.00; Ag -1.50 -0.81 -2.00; Ag 0.00 -3.24 -2.36; Ag 0.00 0.54 -4.04; Ag 4.34 -0.83 -2.03; Ag -4.34 -0.83 -2.03; Ag -1.44 2.96 -3.62; Ag 1.44 2.96 -3.62"}, "saddle of the descent by exchange": {"energy_over_the_terrace_site_eV": 0.091, "nearest_neighbours_A": "1 Ag at 2.63, 1 Ag at 2.65, 1 Ag at 2.84, 1 Ag at 2.96", "distance_beyond_the_edge's_row_A": -0.9, "height_over_the_edge's_row_A": 1.78, "most_displaced_atom_of_the_slab": "Ag, by 0.86 Å", "adatom's_Bader_charge_e": -0.35, "adatom's_Hirshfeld_moment_muB": 0.0, "change_in_the_work_function_eV": 0.1, "adatom's_rough_share_of_the_motion_along_the_path": 0.29, "atoms_around_the_adatom_A": "Au 0.00 0.00 0.00; Ag -0.56 2.05 -1.56; Ag 1.07 -1.36 -2.01; Ag -1.81 -1.16 -1.85; Ag 2.26 1.15 -1.54; Ag -3.32 1.25 -1.60; Ag -0.43 0.12 -4.05"}, "site at the step's foot": {"energy_over_the_terrace_site_eV": -0.632, "nearest_neighbours_A": "1 Ag at 2.71, 2 Ag at 2.78, 2 Ag at 2.79", "distance_beyond_the_edge's_row_A": 2.42, "height_over_the_edge's_row_A": -0.09, "most_displaced_atom_of_the_slab": "Ag, by 0.16 Å", "adatom's_Bader_charge_e": -0.35, "adatom's_Hirshfeld_moment_muB": 0.0, "change_in_the_work_function_eV": 0.08, "atoms_around_the_adatom_A": "Au 0.00 0.00 0.00; Ag 0.00 -1.09 -2.48; Ag -1.46 1.41 -1.90; Ag 1.46 1.41 -1.91; Ag 1.45 -2.36 -0.29; Ag -1.45 -2.36 -0.29; Ag 2.90 -1.03 -2.36; Ag -2.90 -1.03 -2.36; Ag 0.00 3.84 -1.52"}, "saddle along the step's foot": {"energy_over_the_terrace_site_eV": -0.21, "nearest_neighbours_A": "2 Ag at 2.63, 1 Ag at 2.89, 1 Ag at 2.90", "distance_beyond_the_edge's_row_A": 2.39, "height_over_the_edge's_row_A": -0.06, "most_displaced_atom_of_the_slab": "Ag, by 0.28 Å", "adatom's_Bader_charge_e": -0.34, "adatom's_Hirshfeld_moment_muB": 0.0, "change_in_the_work_function_eV": 0.08, "adatom's_rough_share_of_the_motion_along_the_path": 0.9, "atoms_around_the_adatom_A": "Au 0.00 0.00 0.00; Ag 0.00 -2.62 -0.25; Ag 0.00 1.57 -2.11; Ag -1.43 -0.99 -2.31; Ag 1.43 -0.99 -2.31; Ag -2.87 -2.38 -0.32; Ag 2.87 -2.38 -0.32; Ag -2.88 1.43 -1.95; Ag 2.88 1.43 -1.95"}}, "clean_surface": {"work_function_eV": {"r²SCAN+rVV10": 4.37, "PBEsol": 4.46, "RPBE": 4.12}}, "free_atom": {"moment_muB": {"r²SCAN+rVV10": 1.0, "PBEsol": 1.0, "RPBE": 1.0}}, "run_times": ["r²SCAN+rVV10 relaxation of a bulk metal in the DFT code (1 atoms): 8 s on 8 vCPUs (AMD EPYC).", "r²SCAN+rVV10 relaxation of a clean slab (96 atoms): 615 s on 16 vCPUs (AMD EPYC).", "search for sites and paths on the learned potential PET-MAD-S v1.6.0 (97 atoms): 481 s on 8 vCPUs (AMD EPYC).", "r²SCAN+rVV10 single points that steer the search in the DFT code, 5 runs (97 atoms): 12 to 28 s each on one H100.", "search for sites and paths on the learned potential PET-MAD-S v1.6.0, corrected to the DFT points so far, 2 runs (97 atoms): 328 to 476 s each on 8 vCPUs (AMD EPYC, Intel Xeon).", "r²SCAN+rVV10 points that settle a minimum, and its search for lower states, in the DFT code, 3 runs (97 atoms): 41 to 86 s each on one H100.", "r²SCAN+rVV10 points that settle a saddle, and its search for lower states, in the DFT code, 4 runs (97 atoms): 51 to 75 s each on one H100.", "r²SCAN+rVV10 single point of a clean slab, with the search for lower states, in the DFT code (96 atoms): 610 s on 16 vCPUs (AMD EPYC).", "r²SCAN+rVV10 states of a free atom in the DFT code (1 atoms): 21 s on 8 vCPUs (AMD EPYC).", "r²SCAN+rVV10 single points for the adatom's vibrations in the DFT code, 6 runs (97 atoms): 29 to 32 s each on one H100.", "PBEsol relaxation of a bulk metal in the DFT code (1 atoms): 8 s on 8 vCPUs (AMD EPYC).", "PBEsol relaxation of a clean slab, 2 runs (96 atoms): 49 to 337 s each on 16 vCPUs (AMD EPYC).", "PBEsol single point of a clean slab, with the search for lower states, in the DFT code (96 atoms): 371 s on 16 vCPUs (AMD EPYC).", "PBEsol states of a free atom in the DFT code (1 atoms): 10 s on 8 vCPUs (AMD EPYC).", "PBEsol points that settle a minimum, and its search for lower states, in the DFT code, 3 runs (97 atoms): 31 to 39 s each on one H100.", "PBEsol points that settle a saddle, and its search for lower states, in the DFT code, 4 runs (97 atoms): 34 to 42 s each on one H100.", "RPBE relaxation of a bulk metal in the DFT code (1 atoms): 8 s on 8 vCPUs (AMD EPYC).", "RPBE relaxation of a clean slab, 2 runs (96 atoms): 40 to 499 s each on 16 vCPUs (AMD EPYC).", "RPBE single point of a clean slab, with the search for lower states, in the DFT code (96 atoms): 484 s on 16 vCPUs (AMD EPYC).", "RPBE states of a free atom in the DFT code (1 atoms): 9 s on 8 vCPUs (AMD EPYC).", "RPBE points that settle a minimum, and its search for lower states, in the DFT code, 3 runs (97 atoms): 32 to 40 s each on one H100.", "RPBE points that settle a saddle, and its search for lower states, in the DFT code, 4 runs (97 atoms): 36 to 49 s each on one H100."]}